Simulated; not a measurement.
{"formula": "ZrMoMn", "space_group": "Imma", "property": "magnetic ordering temperature, exchange couplings and magnons", "method": {"name": "r²SCAN linear response, with a classical Monte Carlo", "program": "The DFT code and UppASD 6.0.2"}, "notes": ["The spins are turned slightly, with all the electrons free to relax, and the energy is mapped on E = −Σ J e·e over pairs of unit vectors, so a positive J favours parallel spins.", "The model leaves out anisotropy, which can hold a collinear order against a small gain.", "The Curie–Weiss temperature is much rougher than an ordering temperature, and can have the wrong sign where couplings compete.", "A coupling's neighbours are the number of such pairs that an atom of its first site has, on average.", "The remaining notes are on the crystal's structure and ground state.", "r²SCAN can give a metal moments that are too large, or that the real one lacks, and can choose the wrong order."], "caution": "Some of these results are doubtful; see the notes after them.", "values": {"neel_temperature_K": null, "mean_field_temperature_K": null, "curie_weiss_temperature_K": -69, "model_keeps_the_order": false, "magnon_bandwidth_meV": null, "mean_spins_with_what_they_induce_μB": {"Mn": 1.69}, "chief_couplings": [{"pair": "Mn–Mn", "distance_Å": 2.66, "neighbours": 2, "spins": "parallel", "J_meV": -22.9}, {"pair": "Mn–Mn", "distance_Å": 4.52, "neighbours": 4, "spins": "opposed", "J_meV": 2.1}, {"pair": "Mn–Mn", "distance_Å": 5.12, "neighbours": 2, "spins": "parallel", "J_meV": 17.1}, {"pair": "Mn–Mn", "distance_Å": 5.25, "neighbours": 4, "spins": "opposed", "J_meV": -20.7}, {"pair": "Mn–Mn", "distance_Å": 5.25, "neighbours": 4, "spins": "opposed", "J_meV": 1.0}, {"pair": "Mn–Mn", "distance_Å": 5.32, "neighbours": 2, "spins": "parallel", "J_meV": 16.7}, {"pair": "Mn–Mn", "distance_Å": 6.98, "neighbours": 8, "spins": "opposed", "J_meV": 4.0}, {"pair": "Mn–Mn", "distance_Å": 7.38, "neighbours": 4, "spins": "parallel", "J_meV": 3.2}]}, "structure": {"cell": {"a": 5.122, "b": 5.32, "c": 7.461}, "sites": [["Zr", "4e", 0, 0.25, 0.6257], ["Mo", "4c", 0.25, 0.25, 0.25], ["Mn", "4a", 0, 0, 0]], "relaxed_in": "r²SCAN", "starting_structure": "a calculated one, made by putting other elements into a structure from the Materials Project or the Crystallography Open Database and relaxing it with the learned potential PET-OMat"}, "ground_state": {"method": "r²SCAN", "program": "dft", "energy_above_hull_meV_per_atom": 41, "magnetic_order": "antiferromagnetic"}, "notes_on_the_results": {"notes": ["In this calculation it is a metal. The moment on Zr (0.24 μB) counts as induced, and not as a spin. Induced moments are by Hirshfeld's partitioning.", "All of one atom's couplings add up to: Mn +97.4 meV. In such a sum each counts as positive where it favours this order. The model fades them out between 12 and 24 Å, and each sum is of the faded ones, though the chief couplings are given whole. Couplings that aren't listed change these sums markedly. In the model, parallel spins lie 58 meV per spin above this order, with the structure held.", "Cooled in UppASD, the model ends in another collinear order, 76 meV per spin below this order. That gain is 60.9% of the cooled state's energy. In that state the Mn–Mn pairs at 2.66 Å that are parallel in this order have a mean cosine of −1.00, and the Mn–Mn pairs at 6.98 Å that are opposed in this order have a mean cosine of +1.00.", "In a classical Monte Carlo (UppASD) the cooled state orders at 810 K, against 964 K in mean field. Since that state isn't the collinear order that was calculated, neither of its temperatures is given as a value. Couplings from small turns may not hold so far from the calculated order, so they suggest only that turning some spins would lower it.", "The response is on a k-mesh of 500 points, with a smearing of 0.1 eV.", "A metal's distant couplings converge slowly. In our test on 142 metals of up to 16 atoms, by the force theorem, a k-mesh 1.5 times as fine, with the couplings faded out by 36 Å, changed the mean-field temperature by a median 1%. It changed those stiffnesses and magnon speeds that we would give as values by a median 3%, and one in ten by over 14%, and it reversed the order's stability against small turns in 9 of the metals."]}, "run_times": {"this_property": ["r²SCAN single point (12 atoms, 72 k-points, spin-polarised, light settings): 13 s on 4 vCPUs (AMD EPYC).", "r²SCAN single point with exchange couplings (12 atoms, 500 k-points, spin-polarised): 21 min on 16 vCPUs (Intel Xeon).", "UppASD, classical Heisenberg Monte Carlo temperature scan with the model's ground state (4 spins and 2,288 couplings per cell, supercells of some thousands of spins): 8.4 min on 4 vCPUs (AMD EPYC).", "Together these used 6.3 vCPU-hours."]}}